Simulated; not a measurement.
{"formula": "Ca2Pt3O8", "space_group": "R-3m", "property": "spin–orbit splittings at the band edges", "method": {"name": "r²SCAN with spin–orbit coupling", "program": "dft", "known_error": "In our tests on 11 semiconductors with no atom heavier than tellurium, r²SCAN's split-off energies were typically 5% under the measured ones (in Carrier and Wei, arXiv:cond-mat/0403409), while its gaps are usually too narrow, and its spin splittings have had only one test against measurement (Sakano et al., arXiv:1205.3005)."}, "notes": ["The bands, and so the gap, were made self-consistent with spin–orbit coupling, with no atom moved.", "The crystal has an inversion, which with time reversal keeps every level twofold, so no band's spins are split.", "Coordinates of k are in the reciprocal axes of the conventional cell.", "The remaining notes are on the crystal's structure and ground state.", "In our tests on compounds of Rh, Ir, Pd, Pt or Au with oxygen or a halogen, the gap in r²SCAN was typically 30 to 50% narrower than HSE06's, which may itself be too wide."], "caution": "The crystal's structure or ground state is in some doubt; see the notes after the results.", "values": {"r²SCAN_gap_without_the_coupling_eV": 1.44, "r²SCAN_gap_with_the_coupling_eV": 1.5, "valence_top_at": "Γ", "conduction_bottom_at": "near k = (0, 0.39, 0.1)", "valence_spin_splitting_meV": 0, "valence_spin_splitting_coefficient_α_eV_Å": 0, "conduction_spin_splitting_meV": 0, "conduction_spin_splitting_coefficient_α_eV_Å": 0}, "structure": {"cell": {"a": 6.223, "c": 15.366}, "sites": [["Ca", "6c", 0, 0, 0.3548], ["Pt", "9d", 0.5, 0, 0.5], ["O", "6c", 0, 0, 0.1045], ["O", "18h", 0.149, 0.851, 0.2377]], "relaxed_in": "r²SCAN", "starting_structure": "a measured one from the Crystallography Open Database"}, "ground_state": {"method": "r²SCAN", "program": "dft", "energy_above_hull_meV_per_atom": 0, "magnetic_order": "none"}, "notes_on_the_results": {"notes": ["Without the coupling, neither edge is a threefold level that lies clear of the other bands, so no split-off energy is given.", "The remaining notes are on the crystal's structure and ground state.", "Learned potentials relaxed some other structures of this formula and put them higher, and DFT didn't calculate them, so one may still be lower."]}, "run_times": {"this_property": ["r²SCAN+SOC single point with band energies (13 atoms, 4×4×4 k-mesh, with a search for the band edges): 1.9 min on 16 vCPUs (AMD EPYC)."]}}